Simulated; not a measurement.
{"formula": "IrSi3", "space_group": "P6_3mc", "property": "sound speeds, the Debye temperature, and rough estimates of the thermal conductivity", "method": {"name": "Christoffel's equation for sound, starting from the crystal as relaxed in r²SCAN", "program": "VASP 6.6.1", "in_general": "The elastic constants, from strained cells in the ground state's own method, give the speeds and the Debye temperature. Cahill's model gives the conductivity of a glass, and Slack's formula a rough one for the crystal, with no scattering calculated and the anharmonicity guessed from Poisson's ratio. In our test on 51 measured crystals, with r²SCAN's elastic constants, Slack's was typically off by a factor of 2.6, either way. The ground state's own program gives the stresses. Our own scripts fit the elastic constants to them, and apply the published formulas."}, "caution": "Some of these results are doubtful; see the notes after them.", "structure": {"cell": {"a": 4.725, "c": 6.385}, "sites": [["Ir", "2b", "1/3", "2/3", 0], ["Si", "6c", 0.1677, 0.8323, 0.3276]], "relaxed_in": "r²SCAN", "starting_structure": "a calculated one from the Materials Project"}, "values": {"longitudinal_sound_speed_of_a_polycrystal_in_km/s": null, "shear_sound_speed_of_a_polycrystal_in_km/s": null, "Debye_mean_of_the_sound_speeds_in_km/s": null, "highest_sound_speed_in_any_direction_in_km/s": null, "lowest_sound_speed_in_any_direction_in_km/s": null, "acoustic_impedance_of_a_polycrystal_in_MRayl": null, "Debye_temperature_from_the_elastic_constants_in_K": null, "least_lattice_thermal_conductivity_at_300_K_by_Cahill's_model_in_W/(m_K)": null, "lattice_thermal_conductivity_at_300_K_by_Slack's_formula_in_W/(m_K)": null}, "notes_on_the_results": {"notes": ["Sound, from the elastic constants by VASP's r²SCAN: there are no speeds to give.", "Stiffness: a strain of about 2% moves atoms by up to 0.30 Å, which gains up to 15 meV per atom, so the crystal is unstable or nearly so, and there are no reliable elastic constants.", "A linear fit to the stresses all the same gives, in GPa, C₁₁ = 66.1, C₁₂ = 381, C₁₃ = 59.7, C₃₃ = 195, C₄₄ = 17.9 (atoms relaxed under strains of about 2%, x along a and y in the plane of a and b). By those the crystal would be mechanically unstable. These numbers may be far off, and don't count as results."]}, "run_times": {"this_calculation": ["The learned potential PET-OMat, finite-difference Hessian to precondition DFT's relaxation, 4 runs (8 atoms): 10 to 12 s each on 4 vCPUs (Intel Xeon), summing to 44 s.", "VASP, r²SCAN relaxation in a fixed cell for the elastic constants, 2 runs (8 atoms, 2,156 k-points, 3 steps): 3.4 to 5.5 min each on 16 vCPUs (AMD EPYC).", "VASP, r²SCAN relaxation in a fixed cell for the elastic constants, 2 runs (8 atoms, 2,156 k-points): 30 min (9 steps) and 50 min (11 steps) on 32 vCPUs (AMD EPYC).", "VASP, r²SCAN single point for the elastic constants (8 atoms, 2,156 k-points): 2.0 min on 16 vCPUs (AMD EPYC).", "Together these used 46 vCPU-hours."]}}